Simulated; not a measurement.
{"fragment": "Si2H6", "formula": "Si2H6", "covered_by": "acac*, 5 in the cell, or 3.4 a nm²", "abbreviations": {"acac": "acetylacetonate, C5H7O2"}, "face": "CoSi₂(111)", "about": "Part of a network of reactions for the thermal atomic layer deposition of CoSi2 on itself. The slab was cut from the crystal at rev-vdW-DF2's lattice (a = 5.349 Å), and is 10.7 Å thick, with its lowest 50% of atoms held and Si outermost. In rev-vdW-DF2 it had the lowest surface energy of 18 endings of 9 low-index faces that aren't polar, each in its smallest cell, at chemical potentials midway between those of the film's equilibria with its two neighbouring solids. In rev-vdW-DF2's tests of this slab with Cl, CO and an adatom, a finer k-mesh than the energies' moved an energy of adsorption by up to 0.02 eV (1.6%), a wider cell (where the site was the same) by 0.01 eV (1.2%), and more held layers by 0.09 eV (7.5%), where the percentages are of those energies' mean size.", "method": "Plane-wave PAW DFT in our DFT code. rev-vdW-DF2 made the structures and vibrations, from starts that learned potentials proposed, and r²SCAN+rVV10, optB88-vdW and RPBE are single points on those structures. optB88-vdW is close kin to rev-vdW-DF2, so their agreement shows little. RPBE has no dispersion, so it binds large fragments too weakly, to the slab and to each other. A star marks what is adsorbed. Energies are electronic, with no zero-point energy unless they say so. PET-MAD ran with D3 dispersion. The slab is Co48Si96, with its lowest 72 atoms held, in a cell of 1.49 nm² by 32.5 Å, with a dipole correction. Its k-mesh is 2×2 shifted for structures and 3×3 shifted for energies, which are extrapolated from a Gaussian smearing of 0.2 eV. Each energy had a search for lower electronic states. rev-vdW-DF2's also tested for a magnet, and the other methods have spin only where it found one. In a bond or a structure the slab's atoms are marked (s) and the layer's (l), and z is from the slab's highest atom under the layer alone. Atoms count as bonded within 1.22 times the sum of their covalent radii plus 0.1 Å, and hollows of different stacking aren't told apart. Wavenumbers are with the slab held still, so by the reduced mass the stretch of a bond to one of its atoms is too low, by up to about half where that atom is much the lighter. The layer is held still too, so the stretch of a heavy atom's bond to one of its light atoms can be several times too low. The layer's copies are spectators, and whatever the equation names is added to them. Every structure has that same count, which stay whole on the slab but are arranged anew, and its energy is taken against the layer alone, as its own search arranged it, which needn't be the lowest way. What is added can squeeze the spectators into the rest of a small cell, which can cost more than on a wide face at this coverage. Only a metal atom that is added, bare or in a complex, may bond to spectators, and not if one of its ligands is their like. Any other bond to one counts as another species, and so as another step. Whether such a layer would form, or last at a process's temperature, isn't tested here.", "the_layer_alone_in_rev-vdW-DF2": {"copies_by_their_bonds": {"O to 1 Si (×2)": 5}}, "known_errors": ["Against 9 binding energies of H, O and small molecules on Ru, Rh and Ir, derived from measurements, the mean absolute error was 0.33 eV (29% of the mean size) in rev-vdW-DF2, 0.49 (43%) in r²SCAN+rVV10, 0.33 (29%) in optB88-vdW and 0.29 (25%) in RPBE. In rev-vdW-DF2, all of them were too strong. RPBE's error is mostly that of NH₃ and two alkanes, which it binds too weakly or not at all. In rev-vdW-DF2, 7 differences between them of over 0.2 eV (0.61 on average) were 25% off, and 100% had the right sign. So rev-vdW-DF2 missed our pass mark (0.2 eV and 25%, with differences under 50% off and 85% right in sign). Trends between faces are barely tested. No measured case had a halogen, a precursor or a large ligand, or was on Mo or a compound.", "That check is of clean faces. Among spectators only two values were checked, water's binding among O on Ru and CO's barrier to burning among O on Rh (with 0.44 of a layer, against the measured 0.5), and the mean absolute error was 0.18 eV (20% of the mean size) in rev-vdW-DF2, 0.33 (37%) in r²SCAN+rVV10, 0.18 (21%) in optB88-vdW and 0.27 (30%) in RPBE. These are too few for a pass.", "A lower arrangement may exist. A fragment that is no step's reactant has seldom had such a start.", "Of 161 random states and tops on covered faces, a search twice as long from another seed found one lower by over 0.1 eV for 29 (18%), by 1.12 eV at most, and only a higher one for 25. It found one for 1 of the 2 that had none.", "In 14 random cases with no spin in the narrower cells, VASP's r²SCAN+rVV10 gave the saddles' heights over their two ends within 0.008 eV of this program's on average (1.0% of their mean size), and 0.04 eV at worst."], "search": "The learned potential PET-MAD relaxed 56 starts, and then 32 changes to the lowest. The starts brought the free molecule down onto the layer or into a hole in it, or took its poses from the clean face, so a lower form may lie behind a barrier. Some were set aside, as a spectator broke up (2 starts); two spectators came within bonding distance (2 starts); it bonded to a spectator (1 start); one of the slab's atoms left its site (1 start). Another learned potential relaxed the lowest again. DFT relaxed 4 of the proposed structures.", "reaction": "Si2H6(g) → Si2H6*", "its_energy_eV": {"covered": {"rev-vdW-DF2": -0.27, "r²SCAN+rVV10": -0.26, "optB88-vdW": -0.39, "RPBE": 0.16, "range": "0.55 eV, 204% of their mean size (0.13 eV without RPBE)", "signs": "differ, but only by RPBE's"}, "clean": {"rev-vdW-DF2": -0.35, "r²SCAN+rVV10": -0.33, "optB88-vdW": -0.43, "RPBE": 0.19}}, "rise_from_the_clean_face_eV": {"rev-vdW-DF2": 0.08, "r²SCAN+rVV10": 0.07, "optB88-vdW": 0.04, "RPBE": -0.03, "range": "0.11 eV, of values near zero (0.04 eV without RPBE)", "signs": "too near zero to tell"}, "in_rev-vdW-DF2": {"bonded": "it lies clear of the slab", "bonded_on_the_clean_face": "no bond to the slab", "bonds_to_the_slab_Å": "none, and the nearest contact is 5.46 Å", "own_bonds_Å": {"Si1–H2": 1.5, "Si1–H3": 1.49, "Si1–H4": 1.49, "Si1–Si5": 2.35, "Si5–H6": 1.5, "Si5–H7": 1.5, "Si5–H8": 1.49}, "bader_charge_e": 0.0, "bader_charges_e": {"Si1": 1.96, "H2": -0.65, "H3": -0.64, "H4": -0.64, "Si5": 1.92, "H6": -0.65, "H7": -0.65, "H8": -0.65}, "work_function_eV": {"the_layer_alone": 2.62, "with_it": 2.68}, "wavenumbers_cm-1": "26 27 46 49 69 106 158 359 374 416 606 607 809 885 904 909 920 923 2138 2142 2149 2154 2158 2180", "to_the_nearest_spectators_Å": ["H4–H(l) 2.42", "Si5–H(l) 3.15", "H7–H(l) 3.18"], "structure_Å": "Si1 0.00 0.00 6.63; H2 -0.49 -0.80 7.79; H3 1.48 0.13 6.73; H4 -0.34 -0.73 5.37; Si5 -1.02 2.11 6.67; H6 -2.48 1.99 6.37; H7 -0.41 3.04 5.68; H8 -0.87 2.72 8.03; H(l) -2.18 -1.89 4.30; H(l) -1.57 1.53 3.62; H(l) 2.13 4.47 4.39"}, "notes": ["Some of the clean face's values are from a cell of another width."], "run_times": ["a search for a fragment's layers with the learned potential PET-MAD (270 atoms): 12,859 s on 16 vCPUs (AMD EPYC).", "anneals by molecular dynamics, and relaxations with a learned potential, and not DFT (214 atoms): 112 s on one shared H100.", "relaxations with a learned potential, and not DFT, 2 runs (214 to 222 atoms): 4 to 5 s each on one shared H100.", "rev-vdW-DF2 relaxation of a slab in our DFT code, 8 runs (214 to 222 atoms): 658 to 976 s each on 16 vCPUs (AMD EPYC, Intel Xeon).", "rev-vdW-DF2 single point on a slab in our DFT code, with a search for lower electronic states, 2 runs (214 to 222 atoms): 455 to 589 s each on 32 vCPUs (AMD EPYC).", "a search for a fragment's poses with the learned potential PET-MAD (152 atoms): 424 s on 16 vCPUs (AMD EPYC).", "a search for a fragment's poses among spectators with the learned potential PET-MAD (222 atoms): 1,712 s on 16 vCPUs (AMD EPYC).", "r²SCAN+rVV10 single point on a slab in our DFT code, with a search for lower electronic states, 2 runs (214 to 222 atoms): 245 to 324 s each on 32 vCPUs (AMD EPYC).", "optB88-vdW single point on a slab in our DFT code, with a search for lower electronic states, 2 runs (214 to 222 atoms): 75 to 90 s each on 32 vCPUs (AMD EPYC).", "RPBE single point on a slab in our DFT code, with a search for lower electronic states, 2 runs (214 to 222 atoms): 58 to 63 s each on 32 vCPUs (AMD EPYC).", "rev-vdW-DF2 single point on a slab in our DFT code, with a search for lower electronic states (214 atoms): 65 s on 16 vCPUs (AMD EPYC).", "rev-vdW-DF2 force constants of an adsorbate by finite differences in our DFT code, 2 runs (222 atoms): 689 to 727 s each on 16 vCPUs (AMD EPYC)."]}